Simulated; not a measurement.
{"formula": "IrSbAs", "space_group": "P2_1/c", "property": "point defect", "of": {"defect": "O on As's site"}, "method": {"name": "r²SCAN supercell at one k-point, searched from several starting structures in PBEsol, corrected for its size, and set against HSE06's band edges", "program": "VASP 6.6.1, with our DFT code for the band edges and the permittivity, and pydefect 0.10.1 for the correction"}, "notes": ["Charges from +1 to −1 were calculated, in a supercell of 48 atoms whose images lie 9.5 Å apart. There, at one mean-value k-point, away from Γ, VASP relaxed twelve defect structures with PBEsol, and then, with r²SCAN, the best at each charge that the defect held. A relaxation stops, often at its first step in the second functional, once it is predicted to gain under 4 meV more in the first or 8 meV in the second, and that gain is counted. One that runs out of steps may have up to 50 meV left. The size correction (after Kumagai and Oba) uses a static permittivity of 26 to 28 by axis.", "O₂ is taken as no richer than at 1000 K and 1 bar, and all else is at 0 K.", "Only the nearest neighbours are listed, so longer bonds may be left out."], "caution": "The crystal's structure or ground state is in some doubt; see the notes after the results.", "structure": {"cell": {"a": 6.383, "b": 6.344, "c": 6.442, "beta": 113.64}, "sites": [["Ir", "4e", 0.2153, 0.008, 0.204], ["Sb", "4e", 0.3459, 0.6276, 0.1301], ["As", "4e", 0.1524, 0.136, 0.8226]], "relaxed_in": "r²SCAN", "starting_structure": "a calculated one from the Alexandria database"}, "values": {"host_band_gap_eV": 1.27, "stable_charges": [1, -1], "transition_levels": [{"charges": "+1/-1", "above_valence_band_eV": 0.63, "below_conduction_band_eV": 0.65}], "formation_energy_with_fermi_level_at_valence_band_top_eV": {"+1": 1.64, "0": 2.61, "-1": 2.9}, "formation_energy_with_fermi_level_in_mid_gap_eV": 2.26, "growth_for_these_energies": {"favours_the_defect": "most", "chemical_potentials_from_elements_at_0_K_eV": {"O": -1.92, "As": -0.92}, "in_equilibrium_with": ["elemental Ir", "solid IrSb₂ from the Materials Project", "solid SbO₂ from the Materials Project"]}, "capture_of_a_carrier": {"charge_before": 0, "captures": "hole", "zero_phonon_line_eV": 0.97, "relaxation_energy_eV": 0.09, "mean_phonon_energy_meV": null, "huang_rhys_factor": null, "classical_barrier_to_nonradiative_capture_eV": null, "emission_peak_if_radiative_eV": 0.88, "emission_width_at_300_K_eV": 0.16}}, "ground_state": {"method": "r²SCAN", "program": "our DFT code", "energy_above_hull_meV_per_atom": 0, "magnetic_order": "none"}, "notes_on_the_results": {"notes": ["Aligned by the mean electrostatic potential, HSE06's valence-band top lies 0.18 eV below r²SCAN's, and its conduction-band bottom 0.14 eV above r²SCAN's, whose gap is 0.95 eV with the supercell's settings. These values leave out spin–orbit coupling, which narrows the ground state's gap by 0.05 eV. Unless it is said below, a deep level stays put while those edges move, so its depth changes by that edge's shift.", "The level (+1/−1) takes more than one electron at once (negative U), and there the charge 0 lies 0.34 eV higher.", "At a charge of +1, it has 2 Ir at 2.18 to 2.26 Å and 1 Sb at 2.26 Å, where As had 3 Ir at 2.46 Å and 1 Sb at 2.66 Å (of which 1 Ir is now 2.93 Å away), and lies 0.4 Å off the site. At a charge of −1, it has 1 Sb at 2.04 Å and 1 Ir at 2.31 Å, where As had 3 Ir at 2.46 Å and 1 Sb at 2.66 Å (of which 2 Ir are now 2.92 to 3.01 Å away), and lies 0.4 Å off the site.", "At a charge of 0 the defect can capture a hole from the valence-band top, which frees 0.97 eV. The atoms then move, by 1.2 amu^½ Å in mass-weighted distance, and give 0.09 eV to phonons, so the emission peaks at 0.88 eV. Of that relaxation, 0.03 eV is the correction for the cell's size, mostly for the ions' polarisation beyond it. The motion and its forces are only those within the cell. They relax too little within the cell for the phonons' energy to be told from noise, but by a classical estimate the band is 0.16 eV wide at half its height at 300 K. As it came, that energy is 27 meV, for a Huang–Rhys factor of 3.2, which is only for information. The two states' parabolas cross 2.2 eV up, which is the classical barrier to capture without light. Any error in HSE06's gap passes into these energies. This capture is at the level (+1/0), 0.97 eV above the valence-band top and 0.30 eV below the conduction-band bottom. That isn't among the levels above, since the state at a charge of 0 misses being stable by 0.34 eV where it comes nearest. In that state, with one unpaired electron, it has 2 Ir at 2.19 Å and 1 Sb at 2.30 Å, where As had 3 Ir at 2.46 Å and 1 Sb at 2.66 Å (of which 1 Ir is now 2.90 Å away), and lies 0.4 Å off the site. With so little relaxation the barrier can't be told from noise either. In our tests in GaN, this method's emission peaks were 0.15 to 0.9 eV too low.", "The remaining notes are on the crystal's structure and ground state.", "Without spin–orbit coupling, a narrow gap in r²SCAN of a compound of Sb, Te, Hg or Tl can be too wide as well as too narrow."], "on_the_method": {"known_error": "Twenty donors' levels were 0.15 eV from measured ones on average, but the seven deeper than 0.1 eV were 0.4 off and the worst 1.4; formation energies were 0.5 eV off for Schottky and Frenkel pairs, nearly all in halides, and a like calculation of neutral oxygen vacancies was 0.8 eV off."}}, "run_times": {"this_property": ["Our DFT code, r²SCAN single point (12 atoms, 40 k-points): 13 s on 4 vCPUs (AMD EPYC).", "Our DFT code, HSE06 single point with band energies (12 atoms, 72 k-points, bands at 5 k-points): 4.0 min on 16 vCPUs (AMD EPYC).", "Our DFT code, r²SCAN single point with band energies (12 atoms, 80 k-points, bands at 4 k-points): 13 s on 4 vCPUs (AMD EPYC).", "Our DFT code, r²SCAN DFPT Γ-point phonons, permittivity and Born charges with their ground state (12 atoms, 96 k-points, 490-point k-mesh for the density and further k-points of its own for the field's response): 3.8 min on 16 vCPUs (AMD EPYC).", "pydefect, finite-size charge corrections, 13 runs: 2 to 3 s each on 4 vCPUs, summing to 28 s.", "Its runs, timed or not, include those on the perfect crystal, and any on an element, but not those behind its hull of competing phases."]}}